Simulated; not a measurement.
{"formula": "YScIr2", "space_group": "Fm-3m", "property": "Mössbauer parameters", "of": {"nucleus": "193Ir"}, "method": {"name": "r²SCAN", "program": "dft", "known_error": "In our tests its isomer shifts missed 7 measured ones by 0.12 mm/s on average, of a range of 2.5, but none was in an alloy."}, "notes": ["The parameters are for atoms at rest. They are calculated with harder PAW data than usual. Velocities are for the γ ray of 73 keV.", "The isomer shift is against Ir metal, from the density at the nucleus by a straight line that is fitted to the measured shifts of 7 sites. So few sites make the known error itself unsure, and five of them are complex ions, which we calculated in salts of our own choice.", "The values leave out spin–orbit coupling."], "caution": "The crystal's structure or ground state is in some doubt; see the notes after the results.", "structure": {"cell": {"a": 6.638}, "sites": [["Y", "4a", 0, 0, 0], ["Sc", "4b", 0.5, 0.5, 0.5], ["Ir", "8c", 0.25, 0.25, 0.25]], "relaxed_in": "r²SCAN", "starting_structure": "a calculated one from the Alexandria database"}, "values": {"sites": {"Ir": {"isomer_shift_mm_per_s": 1.16, "quadrupole_splitting_mm_per_s": 0}}}, "ground_state": {"method": "r²SCAN", "program": "dft", "energy_above_hull_meV_per_atom": 61, "magnetic_order": "none"}, "notes_on_the_results": {"notes": ["By Löwdin's projections, Ir's d orbitals hold 8.14 electrons. These counts move charge from anions to cations, so they compare only between sites with like neighbours, and to about 0.03 electron.", "The remaining notes are on the crystal's structure and ground state.", "Another structure of this formula, one from Alexandria in space group P4/mmm, lies 33 meV per atom below the crystal."]}, "run_times": {"this_property": ["r²SCAN single point with electric field gradients, 2 runs (4 atoms, 800 eV cutoff): 27 s (5,488 k-points) and 59 s (24×24×24 k-mesh) on 4 vCPUs (Intel Xeon).", "r²SCAN single point (4 atoms, 14×14×14 k-mesh, spin-polarised): 47 s on 4 vCPUs (Intel Xeon).", "Together these used 8.9 vCPU-minutes."]}}